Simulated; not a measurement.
{"material": "amorphous SiO₂/largely crystalline HfO₂ with an oxide layer of 50% Dy and 50% Zr, at 10.9×10¹⁴ cations/cm²", "family": "thinner and thicker dipole layers between amorphous silica and largely crystalline hafnia", "design": {"dopant": "Dy", "codopant": "Zr", "share": 50, "cations": 12}, "added_cations_1e14_per_cm2": {"Dy": 5.44, "Zr": 5.44}, "method": "Learned potentials made this structure. NEP89 quenched the two films, and PET-MAD relaxed them, and then, with every mass set to 25 u, melted the middle of the stack at 5000 K, held it at 3200 K for 4.5 ps, cooled it to 1400 K in 9 ps and then to 100 K, and relaxed it. r²SCAN in our DFT code at 500 eV (PAW, Γ point, dipole correction) then relaxed it for up to 12 steps, towards 0.12 eV/Å. Atoms tagged 0 stayed where the potentials put them, and those tagged 2 moved as one body. The undoped stacks' and crystalline oxides' values were calculated beforehand in our DFT code, with the same PAW files. A threshold shift is the vacuum step of a blank, which is the same stack with a layer of HfO₂, less this stack's. The learned potential is poor for open 4f shells, so it melted Y in place of Dy, and only the DFT relaxation tells the two apart. There Dy is trivalent, with its 4f electrons held in the core, so their levels are left out of the gap. The blank's layer has as many cations as this one. What HSE06 adds to the blank is taken from a blank with eight. No cell was tested for whether bonds still join the silica to the hafnia.", "check_against_measurements": "At this dose the method failed its check. With La, Al and Y, mean shifts from the blank were 0.37 V off, where predicting no shift gives 0.29, though the three came out in the measured order. From the stack with no layer, which wasn't the check's zero, they were 0.20 V off. The measured values were interpolated or scaled from other doses, and the other elements and quantities are unchecked at this one. Measured with Dy alone, in other stacks: about −0.25 V from a 1 nm cap, of which an unknown share reached the interface (Van Elshocht et al., Journal of Vacuum Science and Technology B 27, 209, 2009). No measured shift was compared for Zr.", "limits": "There is no silicon channel, gate metal or fixed charge, and the layer was put at the interface by hand. The potentials have no explicit long-range electrostatics. PET-MAD's energies favour large dipoles more than r²SCAN's do, so it probably exaggerates differences between layers. The slab's free faces can set its gap. The melt's height is fixed by an assumed volume for each oxide, which the added thickness mostly repeats.", "note": "This is one small glass. Its step scatters from glass to glass by 0.6 to 1.2 V, depending on the layer, so only the mean of many is a prediction. A state's shares are as our DFT code divides it among the atoms, and another division would give other shares.", "caution": "Some of these results are doubtful; see the notes after them.", "zero_of_the_shifts": "The blank only adds HfO₂ to HfO₂, which should shift nothing, yet its vacuum step lies 0.41 ± 0.05 V from that of the stack with no layer, for an unknown cause. So the zero of these shifts is unsure by about that much, and those from the blank were mostly more negative than the measured ones. This layer's mean shift is negative from the blank and positive from the stack with no layer, so the calculation doesn't show which way it moves a threshold.", "threshold_shift_of_all_cells_V": {"mean": -0.297, "standard_error": 0.068, "cells": 128, "mean_from_the_stack_with_no_layer": 0.113}, "r2SCAN": {"vacuum_step_hafnia_less_silica_eV": -1.719, "slab_gap_eV": 4.059, "highest_filled_state_shares": {"O": 0.95, "Si": 0.01, "Hf": 0.01, "Zr": 0.01, "Dy": 0.02}, "lowest_empty_state_shares": {"O": 0.39, "Si": 0.0, "Hf": 0.61, "Zr": 0.0, "Dy": 0.0}, "threshold_shift_V": -0.037, "largest_force_left_eV_per_angstrom": 0.118, "dopants": {"Dy": {"effective_coordination_number": 5.67, "oxygen_bond_angstrom": 2.276, "share_of_its_oxygens_on_Si": 0.31, "share_of_its_oxygens_on_Hf": 0.52}, "Zr": {"effective_coordination_number": 5.09, "oxygen_bond_angstrom": 2.056, "share_of_its_oxygens_on_Si": 0.31, "share_of_its_oxygens_on_Hf": 0.46}}, "Si_O_Si_bridges": 41, "oxygens_on_one_Si": 14, "O_O_bonds": 0}, "structure_from_the_learned_potentials": {"cell_angstrom": [10.5, 10.5, 31.0], "elements": "O O O O O O O O O Si O O Si Si O Si Si Si O O O O O O O Si O O O O O Si O O O O O O O O O O Si Si Si O Si O O O Si O O O Si Si O O Si Si Si O Si O Si Si O O Si O Si Si O Hf O O Hf Hf Hf O O Hf Hf O O O O Hf O O O O Hf Hf Hf Hf Hf O O O O Hf Hf O O O Hf O Hf O O O Hf Hf O O Hf O O Hf O Hf O O O Hf Hf O O O O O O Hf O O O O O O O O O O Zr O Dy O O O Dy Zr O Dy O O O O O Zr Zr Zr O Dy O O Zr O O Dy O O O O Dy O O", "tags": "011011101101010001010010001001110010000111001101111111010001000001001111211122121221111211221111112221122222122211212222221212211111221222121111111111111111111111111111111111111", "positions_angstrom": [[2.528, 2.356, 8.008], [3.781, 9.092, 12.917], [9.253, 0.331, 10.771], [9.384, 2.866, 5.735], [2.424, 1.514, 12.604], [2.864, 6.648, 13.337], [1.19, 8.61, 13.382], [5.701, 1.542, 8.393], [7.828, 10.208, 15.275], [2.385, 8.6, 9.75], [9.777, 0.232, 6.005], [2.318, 7.77, 11.122], [1.121, 2.605, 8.782], [2.532, 8.093, 12.671], [4.651, 5.591, 5.465], [5.046, 5.304, 8.62], [5.757, 1.38, 6.78], [10.04, 9.63, 9.973], [10.267, 6.33, 7.821], [7.814, 0.84, 12.901], [6.161, 8.542, 8.123], [0.676, 4.146, 8.625], [7.214, 8.799, 13.142], [8.3, 8.687, 6.453], [2.06, 7.514, 8.606], [2.782, 2.344, 6.389], [4.166, 2.054, 10.589], [6.246, 7.569, 5.68], [6.214, 5.723, 7.588], [9.805, 8.132, 10.664], [1.195, 9.735, 9.847], [9.528, 6.625, 11.215], [2.756, 3.814, 5.701], [6.211, 10.37, 6.306], [6.841, 1.797, 10.613], [10.495, 1.789, 7.94], [9.468, 9.701, 8.459], [2.093, 6.323, 6.296], [4.251, 1.66, 6.167], [3.942, 9.082, 9.54], [1.436, 2.141, 10.281], [6.261, 8.231, 10.799], [6.706, 8.83, 6.626], [8.045, 3.649, 6.322], [4.282, 9.733, 14.344], [3.035, 4.397, 17.879], [3.29, 5.213, 6.284], [8.118, 4.422, 15.454], [8.88, 2.87, 11.795], [4.789, 6.616, 9.504], [7.098, 10.251, 13.843], [5.549, 3.991, 9.478], [8.102, 6.6, 12.011], [10.48, 5.86, 12.342], [1.117, 7.121, 7.335], [8.211, 1.455, 11.447], [1.428, 1.684, 5.741], [7.371, 4.934, 5.493], [9.78, 4.975, 8.587], [2.721, 2.39, 11.277], [6.162, 5.963, 5.982], [6.855, 2.518, 6.345], [9.676, 9.382, 6.889], [8.59, 4.231, 7.762], [10.389, 1.69, 6.309], [5.314, 8.16, 9.474], [3.717, 4.89, 7.814], [0.492, 8.458, 6.643], [6.751, 7.554, 12.221], [9.324, 5.516, 10.036], [5.554, 2.369, 9.783], [6.904, 3.83, 16.427], [3.564, 9.207, 25.535], [2.117, 6.37, 17.491], [0.449, 3.387, 13.781], [9.019, 8.549, 20.243], [1.815, 2.806, 25.104], [1.816, 8.055, 25.102], [10.436, 4.503, 20.018], [7.067, 6.766, 25.471], [0.267, 5.451, 18.225], [3.564, 5.391, 24.004], [5.316, 8.054, 25.103], [2.487, 6.218, 19.616], [8.585, 5.832, 19.731], [3.615, 2.98, 21.413], [7.01, 8.147, 21.736], [0.069, 0.141, 24.004], [3.661, 8.12, 21.713], [1.85, 8.409, 17.115], [0.063, 3.957, 25.528], [5.314, 9.521, 23.715], [1.762, 1.933, 21.36], [3.6, 4.414, 19.912], [5.314, 6.98, 21.371], [10.479, 9.985, 19.904], [7.027, 4.38, 19.915], [1.372, 8.6, 20.426], [0.066, 6.767, 25.471], [3.567, 1.517, 25.477], [1.816, 4.27, 23.713], [5.285, 1.857, 21.462], [8.525, 9.403, 16.903], [8.818, 9.525, 23.711], [1.818, 1.544, 23.523], [8.819, 6.796, 23.517], [8.815, 2.804, 25.097], [0.066, 9.208, 25.528], [8.804, 1.925, 21.424], [7.063, 3.955, 25.524], [5.312, 1.542, 23.517], [7.067, 1.515, 25.468], [8.64, 6.95, 21.402], [2.027, 6.998, 21.413], [5.315, 6.793, 23.519], [8.86, 3.297, 19.769], [5.314, 2.805, 25.098], [8.815, 4.274, 23.709], [8.821, 1.545, 23.515], [0.065, 5.39, 24.002], [1.818, 6.792, 23.519], [7.066, 0.139, 24.002], [0.095, 0.472, 21.788], [3.566, 3.958, 25.53], [1.814, 2.255, 15.963], [7.064, 5.39, 24.002], [3.566, 0.14, 24.008], [5.363, 2.99, 19.419], [1.696, 3.526, 19.951], [7.072, 0.423, 21.931], [3.572, 5.567, 21.83], [10.172, 10.005, 17.929], [1.818, 9.519, 23.711], [8.817, 8.057, 25.099], [6.998, 2.976, 21.481], [3.565, 6.766, 25.474], [0.066, 1.516, 25.474], [5.313, 4.272, 23.708], [3.5, 0.524, 21.883], [7.066, 9.206, 25.528], [7.072, 5.601, 21.802], [5.458, 4.239, 15.775], [0.084, 5.941, 21.604], [5.442, 8.336, 19.788], [0.812, 8.29, 15.345], [5.544, 0.209, 14.036], [3.492, 9.67, 20.175], [4.022, 6.574, 16.887], [4.068, 1.732, 17.017], [1.749, 0.698, 19.628], [5.326, 8.216, 17.509], [1.778, 4.864, 13.161], [7.179, 4.664, 17.821], [2.159, 0.251, 17.154], [7.489, 7.705, 17.416], [3.022, 0.024, 15.002], [3.176, 4.366, 14.495], [8.683, 0.585, 19.96], [5.791, 6.562, 13.001], [3.503, 3.444, 16.255], [7.13, 9.65, 20.308], [1.327, 1.373, 14.288], [9.498, 7.844, 15.939], [9.013, 4.288, 13.301], [1.266, 6.272, 15.656], [6.872, 2.273, 16.862], [5.624, 1.226, 18.077], [5.334, 5.582, 19.868], [0.013, 3.04, 21.686], [4.579, 6.224, 14.696], [2.629, 3.979, 11.655], [4.807, 8.503, 15.272], [5.432, 0.482, 20.035], [0.458, 10.41, 15.35], [8.866, 6.024, 17.217], [6.929, 10.096, 18.088], [4.074, 9.975, 18.024]]}, "structure_after_r2SCAN": {"cell_angstrom": [10.5, 10.5, 31.0], "elements": "O O O O O O O O O Si O O Si Si O Si Si Si O O O O O O O Si O O O O O Si O O O O O O O O O O Si Si Si O Si O O O Si O O O Si Si O O Si Si Si O Si O Si Si O O Si O Si Si O Hf O O Hf Hf Hf O O Hf Hf O O O O Hf O O O O Hf Hf Hf Hf Hf O O O O Hf Hf O O O Hf O Hf O O O Hf Hf O O Hf O O Hf O Hf O O O Hf Hf O O O O O O Hf O O O O O O O O O O Zr O Dy O O O Dy Zr O Dy O O O O O Zr Zr Zr O Dy O O Zr O O Dy O O O O Dy O O", "tags": "011011101101010001010010001001110010000111001101111111010001000001001111211122121221111211221111112221122222122211212222221212211111221222121111111111111111111111111111111111111", "positions_angstrom": [[2.528, 2.356, 8.008], [3.757, 9.242, 12.845], [9.291, 0.398, 10.733], [9.384, 2.866, 5.735], [2.467, 1.639, 12.596], [2.821, 6.834, 13.348], [1.152, 8.822, 13.266], [5.701, 1.542, 8.393], [7.735, 10.409, 15.231], [2.392, 8.637, 9.707], [9.777, 0.232, 6.005], [2.326, 7.832, 11.092], [1.121, 2.605, 8.782], [2.504, 8.249, 12.621], [4.651, 5.591, 5.465], [5.046, 5.304, 8.62], [5.757, 1.38, 6.78], [10.071, 9.688, 9.952], [10.267, 6.33, 7.821], [7.887, 0.982, 12.866], [6.161, 8.542, 8.123], [0.676, 4.146, 8.625], [7.255, 8.949, 13.082], [8.3, 8.687, 6.453], [2.06, 7.514, 8.606], [2.782, 2.344, 6.389], [4.187, 2.093, 10.581], [6.246, 7.569, 5.68], [6.214, 5.723, 7.588], [9.836, 8.198, 10.638], [1.221, 9.791, 9.792], [9.526, 6.702, 11.167], [2.756, 3.814, 5.701], [6.211, 10.37, 6.306], [6.876, 1.857, 10.589], [10.495, 1.789, 7.94], [9.468, 9.701, 8.459], [2.093, 6.323, 6.296], [4.251, 1.66, 6.167], [3.945, 9.106, 9.489], [1.45, 2.169, 10.284], [6.254, 8.32, 10.775], [6.706, 8.83, 6.626], [8.045, 3.649, 6.322], [4.276, 9.923, 14.247], [3.019, 4.658, 17.787], [3.29, 5.213, 6.284], [8.133, 4.655, 15.356], [8.96, 2.959, 11.689], [4.804, 6.625, 9.508], [7.089, 10.41, 13.761], [5.566, 4.006, 9.469], [8.107, 6.715, 11.968], [10.481, 5.96, 12.299], [1.117, 7.121, 7.335], [8.267, 1.546, 11.391], [1.428, 1.684, 5.741], [7.371, 4.934, 5.493], [9.78, 4.975, 8.587], [2.749, 2.472, 11.247], [6.162, 5.963, 5.982], [6.855, 2.518, 6.345], [9.676, 9.382, 6.889], [8.59, 4.231, 7.762], [10.389, 1.69, 6.309], [5.31, 8.176, 9.462], [3.717, 4.89, 7.814], [0.492, 8.458, 6.643], [6.769, 7.682, 12.197], [9.315, 5.557, 10.023], [5.571, 2.39, 9.769], [6.919, 4.094, 16.34], [3.572, 9.581, 25.431], [2.105, 6.642, 17.407], [0.468, 3.564, 13.713], [9.044, 8.89, 20.179], [1.823, 3.181, 25.001], [1.823, 8.43, 24.998], [10.432, 4.829, 19.943], [7.074, 7.14, 25.367], [0.269, 5.742, 18.154], [3.572, 5.766, 23.9], [5.323, 8.429, 24.999], [2.504, 6.547, 19.513], [8.594, 6.156, 19.629], [3.634, 3.324, 21.306], [7.021, 8.485, 21.639], [0.076, 0.516, 23.9], [3.666, 8.454, 21.623], [1.847, 8.661, 17.0], [0.07, 4.331, 25.424], [5.322, 9.896, 23.611], [1.778, 2.273, 21.254], [3.615, 4.736, 19.798], [5.321, 7.314, 21.268], [10.497, 10.318, 19.809], [7.033, 4.71, 19.805], [1.389, 8.934, 20.332], [0.074, 7.142, 25.367], [3.574, 1.891, 25.373], [1.823, 4.645, 23.609], [5.296, 2.196, 21.347], [8.537, 9.658, 16.831], [8.825, 9.9, 23.607], [1.825, 1.918, 23.419], [8.826, 7.171, 23.413], [8.823, 3.179, 24.994], [0.074, 9.583, 25.425], [8.806, 2.262, 21.315], [7.07, 4.33, 25.42], [5.32, 1.917, 23.413], [7.074, 1.89, 25.364], [8.648, 7.28, 21.296], [2.038, 7.332, 21.308], [5.323, 7.168, 23.416], [8.867, 3.622, 19.671], [5.321, 3.18, 24.994], [8.822, 4.648, 23.606], [8.828, 1.92, 23.411], [0.072, 5.765, 23.899], [1.825, 7.167, 23.416], [7.073, 0.513, 23.898], [0.108, 0.818, 21.692], [3.573, 4.332, 25.427], [1.83, 2.453, 15.886], [7.072, 5.765, 23.899], [3.573, 0.514, 23.904], [5.372, 3.3, 19.307], [1.704, 3.862, 19.881], [7.084, 0.774, 21.828], [3.579, 5.911, 21.729], [10.193, 10.275, 17.848], [1.826, 9.894, 23.607], [8.824, 8.432, 24.995], [7.0, 3.324, 21.376], [3.573, 7.14, 25.371], [0.073, 1.89, 25.371], [5.32, 4.646, 23.604], [3.509, 0.878, 21.78], [7.073, 9.581, 25.424], [7.076, 5.948, 21.702], [5.458, 4.488, 15.718], [0.09, 6.282, 21.522], [5.447, 8.655, 19.705], [0.803, 8.504, 15.232], [5.53, 0.387, 13.855], [3.507, 9.991, 20.092], [4.024, 6.834, 16.836], [4.114, 1.96, 16.876], [1.768, 1.023, 19.524], [5.339, 8.471, 17.435], [1.807, 5.012, 13.06], [7.196, 4.959, 17.714], [2.176, 0.468, 17.068], [7.512, 7.967, 17.372], [3.013, 0.187, 14.929], [3.184, 4.562, 14.417], [8.699, 0.917, 19.858], [5.806, 6.712, 12.99], [3.498, 3.674, 16.182], [7.148, 9.976, 20.216], [1.317, 1.564, 14.227], [9.485, 8.111, 15.854], [9.023, 4.388, 13.214], [1.228, 6.495, 15.602], [6.913, 2.542, 16.787], [5.65, 1.5, 17.978], [5.341, 5.904, 19.767], [0.014, 3.376, 21.594], [4.565, 6.444, 14.669], [2.65, 4.074, 11.58], [4.848, 8.728, 15.193], [5.44, 0.796, 19.941], [0.43, 10.617, 15.268], [8.897, 6.286, 17.094], [6.956, 10.373, 18.025], [4.099, 10.238, 17.936]]}, "notes_on_the_results": {"known_limit": "Where our DFT code holds a lanthanide's 4f shell in the core, it uses pslibrary's PAW files with an added f projector. That projector was set by agreement with VASP, so a repeat in VASP isn't wholly independent. "}, "run_times": ["melt and quench of 2 cells with the learned potential PET-MAD, 64 runs (177 atoms): 2,281 to 5,021 s each on 4 vCPUs (AMD EPYC, Intel Xeon).", "r²SCAN relaxation in our DFT code, 128 runs (177 atoms): 111 to 1,542 s each on 16 vCPUs (AMD EPYC, Intel Xeon).", "HSE06 single point in our DFT code, 4 runs (177 atoms): 526 to 774 s each on 16 vCPUs (AMD EPYC)."]}